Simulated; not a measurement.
{"material": "amorphous SiO₂/largely crystalline HfO₂ with an oxide layer of 50% Ta and 50% V", "family": "dipole layers between amorphous silica and largely crystalline hafnia", "design": {"dopant": "Ta", "codopant": "V", "share": 50}, "added_cations_1e14_per_cm2": {"Ta": 3.63, "V": 3.63}, "method": "Learned potentials made this structure. NEP89 quenched the two films, and PET-MAD relaxed them, and then, with every mass set to 25 u, melted the middle of the stack at 5000 K, held it at 3200 K for 4.5 ps, cooled it to 1400 K in 9 ps and then to 100 K, and relaxed it. r²SCAN at 500 eV (PAW, Γ point, dipole correction) then relaxed it for up to 12 steps, towards 0.12 eV/Å. Atoms tagged 0 stayed where the potentials put them, and those tagged 2 moved as one body. The undoped stacks' and crystalline oxides' values were calculated beforehand in the DFT code, with the same PAW files. A threshold shift is the vacuum step of a blank, which is the same stack with a layer of HfO₂, less this stack's.", "check_against_measurements": "This method missed its check: for six elements, differences between mean shifts were 0.32 V off, where 0.25 was allowed and predicting no change gives 0.44. That supports a large change's direction, and not its size. The other quantities are unchecked. No measured shift was compared for V.", "limits": "There is no silicon channel, gate metal or fixed charge, and the layer was put at the interface by hand. The potentials have no explicit long-range electrostatics. PET-MAD's energies favour large dipoles more than r²SCAN's do, so it probably exaggerates differences between layers. The slab's free faces can set its gap. The melt's height is fixed by an assumed volume for each oxide, which the added thickness mostly repeats.", "note": "This is one small glass. Its step scatters from glass to glass by 0.6 to 1.2 V, depending on the layer, so only the mean of many is a prediction. A state's shares are as the DFT code divides it among the atoms, and another division would give other shares.", "zero_of_the_shifts": "The blank only adds HfO₂ to HfO₂, which should shift nothing, yet its vacuum step lies 0.26 ± 0.05 V from that of the stack with no layer, for an unknown cause. So the zero of these shifts is unsure by about that much, and those from the blank were mostly more negative than the measured ones.", "threshold_shift_of_all_cells_V": {"mean": -0.324, "standard_error": 0.056, "cells": 124, "mean_from_the_stack_with_no_layer": -0.07}, "r2SCAN": {"vacuum_step_hafnia_less_silica_eV": -0.98, "slab_gap_eV": 2.263, "highest_filled_state_shares": {"O": 0.95, "Si": 0.0, "Hf": 0.05, "Ta": 0.0, "V": 0.0}, "lowest_empty_state_shares": {"O": 0.27, "Si": 0.0, "Hf": 0.04, "Ta": 0.0, "V": 0.69}, "threshold_shift_V": -0.609, "largest_force_left_eV_per_angstrom": 0.782, "dopants": {"Ta": {"effective_coordination_number": 4.41, "oxygen_bond_angstrom": 1.891, "share_of_its_oxygens_on_Si": 0.31, "share_of_its_oxygens_on_Hf": 0.5}, "V": {"effective_coordination_number": 3.94, "oxygen_bond_angstrom": 1.724, "share_of_its_oxygens_on_Si": 0.06, "share_of_its_oxygens_on_Hf": 0.88}}, "Si_O_Si_bridges": 45, "oxygens_on_one_Si": 6, "O_O_bonds": 0}, "structure_from_the_learned_potentials": {"cell_angstrom": [10.5, 10.5, 30.0], "elements": "O Si O O Si O O O O O O O Si Si O O Si Si O O Si O O O O O O Si Si O Si Si O Si Si Si O Si O O O Si Si O O O O O Si Si O O Si Si O O O O O O Si O O O O Si O O O O Si O O O O Hf O O Hf O O O O O O O Hf O O O O O O Hf O O O O Hf O O O Hf Hf O O Hf Hf O O O O O O O O Hf O Hf O Hf Hf O Hf O Hf O Hf O Hf Hf O Hf O O Hf O Hf Hf O O Hf O Hf Ta O O Ta O O V O O Ta O V O O V O O O O Ta O O V O O O O O", "tags": "1110101000100111000001001001111110110001010111110001001000010100101100101222221122111122212121221122121111222111111212221222212121112121222112111111111111111111111111111111", "positions_angstrom": [[2.182, 4.62, 10.336], [1.751, 7.879, 11.965], [8.687, 2.683, 11.714], [10.174, 3.996, 5.284], [4.197, 1.125, 10.63], [6.128, 1.006, 5.762], [4.115, 1.188, 12.228], [4.032, 7.667, 8.385], [0.287, 7.834, 7.6], [8.171, 8.088, 7.95], [3.271, 2.283, 9.884], [9.475, 1.37, 5.675], [5.433, 10.312, 6.656], [3.475, 3.917, 9.648], [9.78, 8.607, 9.935], [9.108, 10.474, 11.752], [9.619, 8.668, 8.35], [2.504, 10.096, 6.918], [2.319, 4.42, 5.663], [2.261, 8.677, 6.116], [0.765, 8.012, 6.056], [7.067, 6.948, 10.066], [1.303, 0.606, 6.545], [10.314, 9.224, 5.445], [8.433, 7.89, 12.078], [5.412, 8.695, 6.339], [7.575, 3.194, 5.586], [1.652, 4.854, 11.853], [4.27, 7.82, 13.346], [4.729, 4.529, 10.592], [7.783, 6.521, 11.466], [8.141, 1.199, 11.364], [10.147, 3.873, 9.791], [4.936, 7.294, 7.081], [5.143, 5.191, 12.066], [9.582, 3.949, 11.291], [6.409, 2.52, 7.888], [6.594, 1.3, 8.95], [6.242, 6.45, 7.528], [5.63, 1.668, 10.154], [8.523, 5.543, 8.508], [9.542, 8.948, 11.498], [10.264, 0.127, 6.329], [7.989, 1.098, 9.737], [0.379, 3.903, 12.254], [2.716, 8.228, 13.216], [8.944, 5.416, 11.369], [6.67, 5.726, 12.284], [9.132, 2.937, 5.993], [0.816, 5.0, 5.916], [6.099, 10.469, 8.139], [4.206, 10.007, 10.245], [6.217, 2.586, 6.263], [9.75, 4.507, 8.382], [2.479, 8.077, 10.521], [9.269, 3.171, 7.597], [0.504, 5.069, 7.514], [4.152, 6.164, 6.205], [0.719, 6.55, 5.352], [10.046, 8.568, 15.344], [3.755, 4.588, 6.435], [2.751, 4.536, 12.947], [2.544, 9.824, 8.51], [3.454, 4.271, 7.999], [0.478, 8.833, 12.197], [7.463, 6.754, 8.521], [4.395, 6.655, 12.211], [6.835, 1.006, 12.304], [3.888, 0.28, 6.515], [4.923, 3.544, 5.937], [3.394, 8.827, 9.434], [9.679, 10.195, 7.792], [8.699, 8.741, 18.834], [2.763, 2.416, 22.696], [0.037, 2.408, 22.89], [4.167, 7.658, 23.186], [2.795, 0.66, 24.647], [8.047, 0.66, 24.647], [7.965, 4.451, 16.733], [4.907, 0.381, 17.134], [0.031, 5.905, 22.895], [8.041, 4.159, 24.662], [1.499, 4.136, 20.336], [6.484, 3.034, 16.798], [0.39, 2.222, 16.715], [3.889, 4.288, 21.097], [9.414, 4.155, 23.186], [2.791, 4.157, 24.656], [0.356, 0.653, 24.706], [9.967, 2.503, 19.243], [2.754, 5.902, 22.699], [8.321, 4.258, 18.666], [8.004, 5.903, 22.7], [7.941, 5.57, 20.508], [8.014, 2.419, 22.7], [0.037, 9.403, 22.887], [6.884, 1.502, 19.237], [4.071, 7.483, 21.041], [1.504, 2.408, 24.278], [8.044, 7.656, 24.651], [1.501, 7.643, 20.63], [5.602, 7.663, 24.716], [5.124, 7.822, 19.325], [8.602, 10.041, 15.559], [0.972, 4.488, 17.873], [9.419, 4.07, 21.089], [4.167, 4.159, 23.186], [6.756, 2.411, 24.283], [5.283, 9.407, 22.894], [9.702, 0.87, 14.495], [8.887, 0.641, 20.997], [4.149, 2.641, 18.825], [9.038, 7.677, 21.082], [3.397, 6.204, 18.675], [0.653, 9.653, 19.343], [0.352, 7.656, 24.711], [2.341, 5.647, 17.052], [5.607, 0.659, 24.708], [9.419, 7.654, 23.183], [5.6, 4.159, 24.715], [7.95, 9.407, 20.519], [4.173, 0.661, 23.182], [2.792, 7.656, 24.653], [6.751, 5.908, 24.286], [5.288, 2.412, 22.893], [8.137, 2.538, 20.5], [5.28, 5.911, 22.9], [0.292, 0.885, 18.289], [2.761, 9.406, 22.698], [2.751, 5.964, 20.624], [10.352, 7.818, 19.369], [6.521, 5.764, 16.325], [1.503, 9.403, 24.278], [7.347, 8.279, 15.458], [8.013, 9.406, 22.699], [3.094, 2.453, 20.565], [0.349, 4.155, 24.712], [9.424, 0.655, 23.181], [6.754, 9.408, 24.28], [3.861, 0.645, 21.083], [1.235, 6.166, 15.361], [1.5, 5.903, 24.282], [3.415, 9.192, 18.938], [2.339, 9.73, 20.551], [5.527, 0.555, 13.566], [9.962, 5.829, 19.519], [9.189, 0.253, 17.249], [0.005, 2.461, 14.991], [3.071, 8.868, 16.11], [5.08, 4.121, 13.299], [0.064, 4.189, 19.364], [0.9, 7.287, 17.604], [1.793, 2.63, 14.36], [5.612, 1.907, 17.967], [6.851, 0.333, 14.894], [0.005, 7.109, 16.076], [4.525, 1.81, 14.66], [2.064, 0.454, 17.338], [3.378, 9.916, 17.268], [4.756, 7.149, 14.748], [9.182, 6.173, 16.477], [5.12, 9.221, 13.258], [1.174, 6.38, 11.984], [3.56, 3.426, 14.317], [6.075, 9.334, 20.076], [3.453, 4.41, 15.909], [6.055, 7.349, 15.934], [9.117, 3.718, 15.236], [6.84, 3.993, 20.848], [6.593, 6.592, 19.573], [1.64, 1.193, 20.024], [5.365, 8.067, 17.301]]}, "structure_after_r2SCAN": {"cell_angstrom": [10.5, 10.5, 30.0], "elements": "O Si O O Si O O O O O O O Si Si O O Si Si O O Si O O O O O O Si Si O Si Si O Si Si Si O Si O O O Si Si O O O O O Si Si O O Si Si O O O O O O Si O O O O Si O O O O Si O O O O Hf O O Hf O O O O O O O Hf O O O O O O Hf O O O O Hf O O O Hf Hf O O Hf Hf O O O O O O O O Hf O Hf O Hf Hf O Hf O Hf O Hf O Hf Hf O Hf O O Hf O Hf Hf O O Hf O Hf Ta O O Ta O O V O O Ta O V O O V O O O O Ta O O V O O O O O", "tags": "1110101000100111000001001001111110110001010111110001001000010100101100101222221122111122212121221122121111222111111212221222212121112121222112111111111111111111111111111111", "positions_angstrom": [[2.236, 4.591, 10.302], [1.849, 7.752, 12.007], [8.695, 2.662, 11.67], [10.174, 3.996, 5.284], [4.205, 1.121, 10.681], [6.128, 1.006, 5.762], [4.143, 1.252, 12.296], [4.032, 7.667, 8.385], [0.287, 7.834, 7.6], [8.171, 8.088, 7.95], [3.293, 2.239, 9.869], [9.475, 1.37, 5.675], [5.433, 10.312, 6.656], [3.505, 3.867, 9.603], [9.839, 8.516, 9.925], [9.305, 10.476, 11.616], [9.619, 8.668, 8.35], [2.504, 10.096, 6.918], [2.319, 4.42, 5.663], [2.261, 8.677, 6.116], [0.765, 8.012, 6.056], [7.096, 6.957, 10.077], [1.303, 0.606, 6.545], [10.314, 9.224, 5.445], [8.472, 7.91, 12.09], [5.412, 8.695, 6.339], [7.575, 3.194, 5.586], [1.743, 4.692, 11.848], [4.386, 7.511, 13.219], [4.844, 4.415, 10.438], [7.806, 6.524, 11.477], [8.252, 1.156, 11.288], [10.154, 3.894, 9.789], [4.936, 7.294, 7.081], [5.225, 4.975, 11.949], [9.605, 3.941, 11.293], [6.409, 2.52, 7.888], [6.594, 1.3, 8.95], [6.242, 6.45, 7.528], [5.659, 1.608, 10.19], [8.523, 5.543, 8.508], [9.646, 8.906, 11.475], [10.264, 0.127, 6.329], [8.02, 1.089, 9.677], [0.408, 3.842, 12.212], [2.86, 8.07, 13.248], [8.963, 5.411, 11.416], [6.664, 5.723, 12.267], [9.132, 2.937, 5.993], [0.816, 5.0, 5.916], [6.099, 10.469, 8.139], [4.166, 10.007, 10.303], [6.217, 2.586, 6.263], [9.75, 4.507, 8.382], [2.522, 8.022, 10.544], [9.269, 3.171, 7.597], [0.504, 5.069, 7.514], [4.152, 6.164, 6.205], [0.719, 6.55, 5.352], [10.275, 7.494, 15.071], [3.755, 4.588, 6.435], [2.853, 4.029, 12.776], [2.544, 9.824, 8.51], [3.454, 4.271, 7.999], [0.548, 8.683, 12.212], [7.463, 6.754, 8.521], [4.292, 6.328, 12.102], [6.983, 0.824, 12.245], [3.888, 0.28, 6.515], [4.923, 3.544, 5.937], [3.39, 8.824, 9.448], [9.679, 10.195, 7.792], [8.937, 7.573, 18.636], [2.97, 1.118, 22.486], [0.245, 1.11, 22.68], [4.375, 6.36, 22.976], [3.003, -0.639, 24.436], [8.254, -0.638, 24.437], [8.082, 3.371, 16.539], [5.041, -0.984, 16.801], [0.238, 4.606, 22.685], [8.248, 2.861, 24.451], [1.765, 2.825, 19.974], [6.679, 1.89, 16.728], [1.169, 0.931, 16.581], [4.1, 3.014, 20.884], [9.622, 2.857, 22.976], [2.999, 2.858, 24.446], [0.564, -0.645, 24.495], [10.186, 1.283, 18.886], [2.962, 4.604, 22.488], [8.67, 3.18, 18.383], [8.212, 4.604, 22.49], [8.226, 4.278, 20.293], [8.221, 1.12, 22.49], [0.245, 8.105, 22.677], [7.122, 0.155, 18.958], [4.309, 6.125, 20.848], [1.712, 1.109, 24.068], [8.251, 6.358, 24.441], [1.745, 6.409, 20.441], [5.81, 6.364, 24.506], [5.378, 6.421, 19.157], [8.959, 9.023, 15.324], [1.213, 3.444, 17.562], [9.649, 2.754, 20.86], [4.375, 2.861, 22.975], [6.963, 1.112, 24.073], [5.491, 8.109, 22.684], [10.165, -0.172, 14.344], [9.134, -0.639, 20.794], [4.442, 1.249, 18.616], [9.212, 6.403, 20.863], [3.607, 4.961, 18.501], [0.906, 8.412, 19.177], [0.56, 6.358, 24.5], [2.599, 4.815, 16.739], [5.814, -0.639, 24.498], [9.626, 6.356, 22.973], [5.808, 2.861, 24.504], [8.135, 8.149, 20.314], [4.38, -0.637, 22.972], [2.999, 6.358, 24.443], [6.958, 4.61, 24.076], [5.496, 1.113, 22.683], [8.4, 1.238, 20.26], [5.488, 4.612, 22.689], [0.624, -0.364, 18.094], [2.969, 8.108, 22.487], [2.908, 4.664, 20.411], [10.557, 6.606, 19.209], [6.672, 4.739, 15.811], [1.711, 8.105, 24.068], [7.606, 7.386, 15.348], [8.221, 8.108, 22.488], [3.351, 1.194, 20.337], [0.557, 2.856, 24.502], [9.632, -0.643, 22.97], [6.961, 8.11, 24.07], [4.074, -0.642, 20.884], [1.223, 5.027, 15.108], [1.707, 4.605, 24.072], [3.717, 7.919, 18.788], [2.579, 8.461, 20.371], [5.891, 0.075, 13.555], [10.304, 4.597, 19.408], [9.48, -0.84, 17.033], [0.441, 1.375, 14.984], [3.145, 6.843, 16.347], [5.248, 3.754, 13.036], [0.332, 2.986, 18.962], [0.931, 6.14, 17.389], [1.979, 1.882, 14.017], [5.846, 0.54, 17.68], [7.246, -0.449, 14.689], [0.071, 5.998, 15.851], [4.949, 1.256, 14.674], [2.304, -1.253, 17.059], [3.655, 8.314, 17.074], [5.042, 6.784, 14.512], [9.206, 5.114, 16.219], [5.27, 8.871, 12.984], [1.36, 6.229, 12.122], [3.782, 2.699, 13.84], [6.27, 7.959, 19.922], [3.627, 3.638, 15.477], [6.307, 6.399, 15.684], [9.456, 2.477, 15.383], [7.098, 2.685, 20.533], [6.884, 5.234, 19.245], [1.901, -0.044, 19.761], [5.643, 6.904, 17.159]]}, "run_times": ["melt and quench of 2 cells with the learned potential PET-MAD, 64 runs (172 atoms): 1,992 to 7,139 s each on 4 vCPUs (AMD EPYC, Intel Xeon).", "r²SCAN relaxation, 128 runs (172 atoms): 123 to 1,000 s each on 16 vCPUs (AMD EPYC, Intel Xeon).", "HSE06 single point, 4 runs (172 atoms): 624 to 1,039 s each on 16 vCPUs (AMD EPYC, Intel Xeon)."]}